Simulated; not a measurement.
{"formula": "Sc2RuGa2", "space_group": "C2/m", "property": "plasma frequency and Fermi velocity", "method": {"name": "r²SCAN", "program": "The DFT code and BoltzTraP2 26.3.1", "known_error": "In our tests on 28 metals, its plasma frequencies missed the measured ones by 13% in the median and were mostly too high, most of all in the magnets Fe and FeSn, at 1.7 and 2.6 times the measured."}, "notes": ["BoltzTraP2 interpolated the bands from 851 irreducible k-points. The sums over the Fermi surface are at 300 K, without spin–orbit coupling. The plasma frequency is Drude's, unscreened. All electrons are taken to have one mean free path λ, which isn't calculated. Correlations that make electrons heavier are left out."], "values": {"plasma_frequency_eV": 2.88, "rms_fermi_velocity_1e5_m_per_s": 3.85, "resistivity_times_mean_free_path_1e-16_ohm_m2": 26.5, "lowest_plasma_frequency_eV": 1.4, "highest_plasma_frequency_eV": 4.45, "resistivity_times_mean_free_path_along_best_axis_1e-16_ohm_m2": 12.6, "resistivity_times_mean_free_path_along_worst_axis_1e-16_ohm_m2": 73.4}, "structure": {"cell": {"a": 10.69, "b": 3.422, "c": 10.737, "beta": 112.99}, "sites": [["Sc", "4i", 0.0037, 0, 0.1781], ["Sc", "4i", 0.1958, 0, 0.6247], ["Ru", "4i", 0.3007, 0, 0.1798], ["Ga", "4i", 0.3621, 0, 0.9583], ["Ga", "4i", 0.4669, 0, 0.6035]], "relaxed_in": "r²SCAN", "starting_structure": "a calculated one from the Alexandria database"}, "ground_state": {"method": "r²SCAN", "program": "dft", "energy_above_hull_meV_per_atom": 84, "magnetic_order": "none"}, "notes_on_the_results": {"notes": ["The plasma frequency is 4.45 eV along b, 1.78 at 3° from a and 1.40 at 3° from the normal to the ab plane, with a root mean square of 2.88. On their own k-mesh, these sums have 0.39 states per eV and atom at the Fermi level.", "The resistivity times λ is 12.6 × 10⁻¹⁶ Ω m² along b, 48.8 at 6° from a and 73.4 at 6° from the normal to the ab plane, with a harmonic mean of 26.5."]}, "run_times": {"this_property": ["r²SCAN single point with band energies, 5 runs (10 atoms, 288 k-points): from 18 s (bands at 132 k-points) to 46 s (bands at 851 k-points) on 16 vCPUs (Intel Xeon), summing to 2.5 min.", "BoltzTraP2, band interpolation and Boltzmann transport, 3 runs (10 atoms, 7 bands): from 3 s (132 irreducible k-points) to 4 s (851 irreducible k-points) on 4 vCPUs (AMD EPYC), summing to 10 s.", "Together these used 40 vCPU-minutes."]}}